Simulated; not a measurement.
{"formula": "CaLa2Y", "space_group": "R3m", "property": "a calculation that gave no result", "of": {"calculation": "magnetocrystalline anisotropy", "settings": {"functional": "r2SCAN", "self-consistent": false}}, "method": {"name": "magnetocrystalline anisotropy, for the crystal as relaxed in r²SCAN", "program": "dft"}, "notes": ["The remaining notes are on the crystal's structure and ground state.", "r²SCAN can give a metal moments that are too large, or that the real one lacks, and can choose the wrong order."], "structure": {"cell": {"a": 3.78, "c": 37.273}, "sites": [["Ca", "3a", 0, 0, 0], ["La", "3a", 0, 0, 0.2455], ["La", "3a", 0, 0, 0.4202], ["Y", "3a", 0, 0, 0.8325]], "relaxed_in": "r²SCAN", "starting_structure": "a calculated one from the Alexandria database"}, "ground_state": {"method": "r²SCAN", "program": "dft", "energy_above_hull_meV_per_atom": 29, "magnetic_order": "antiferromagnetic"}, "notes_on_the_results": {"notes": ["The anisotropy is not settled, since the spins' response to spin–orbit coupling could not be solved."]}, "run_times": {"this_calculation": ["r²SCAN single point with force-theorem magnetic anisotropy, stopped by an error (8 atoms, 169 k-points, spin-polarised): 3.1 min on 16 vCPUs (AMD EPYC)."]}}